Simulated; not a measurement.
{"formula": "C4H6N2O", "space_group": "C2/c", "property": "effective masses", "method": {"name": "r²SCAN+rVV10 without spin–orbit coupling or phonons, as the bare bands' conductivity masses, averaged over each edge's carriers at 300 K", "program": "The DFT code and BoltzTraP2 26.3.1", "known_error": "We have no test on crystals of molecules or on bands as narrow as its electrons', whose masses depend strongly on the functional, and whose real carriers often hop as small polarons."}, "notes": ["A carrier's mass is the harmonic mean over directions.", "The distance to the next band is the least at one k-point, among the states within 0.1 eV of the edge.", "A density-of-states mass gives the effective density of states at 300 K, and can lie under the conductivity mass where a band isn't parabolic.", "The remaining notes are on the crystal's structure and ground state.", "In a crystal of molecules, the gap in r²SCAN+rVV10 was typically 35 to 45% narrower than by G₀W₀ in our tests."], "structure": {"cell": {"a": 13.871, "b": 6.988, "c": 11.411, "beta": 125.31}, "sites": [["C", "8f", 0.059, 0.2276, 0.4283], ["C", "8f", 0.1094, 0.2962, 0.5763], ["C", "8f", 0.1349, 0.3145, 0.781], ["C", "8f", 0.2092, 0.4039, 0.6642], ["H", "8f", 0.0377, 0.2294, 0.1365], ["H", "8f", 0.035, 0.0576, 0.8968], ["H", "8f", 0.0875, 0.3222, 0.3774], ["H", "8f", 0.1247, 0.3006, 0.8674], ["H", "8f", 0.2086, 0.0237, 0.1122], ["H", "8f", 0.2292, 0.0327, 0.3533], ["O", "8f", 0.1, 0.0381, 0.4309], ["N", "8f", 0.0641, 0.2397, 0.6512], ["N", "8f", 0.2234, 0.4143, 0.7933]], "relaxed_in": "r²SCAN+rVV10", "starting_structure": "a measured one from the Crystallography Open Database"}, "values": {"electron_mass_mₑ": 6.2, "electron_masses_by_direction_mₑ": {"at 10° from the normal to the ab plane": 4.7, "along b": 5.8, "at 10° from a": 10}, "electron_density_of_states_mass_mₑ": 5.5, "effective_density_of_conduction_states_at_300_K_per_cm3": 3.2e+20, "conduction_bottom_at": "Γ", "distance_to_the_next_conduction_band_eV": 0.0, "hole_mass_mₑ": 2.7, "hole_masses_by_direction_mₑ": {"along c": 1.9, "along b": 2.6, "normal to the bc plane": 5.4}, "hole_density_of_states_mass_mₑ": 2.7, "effective_density_of_valence_states_at_300_K_per_cm3": 1.1e+20, "valence_top_at": "Γ", "distance_to_the_next_valence_band_eV": 0.11}, "ground_state": {"method": "r²SCAN+rVV10", "program": "dft", "energy_above_hull_meV_per_atom": 193, "magnetic_order": "none"}, "notes_on_the_results": {"notes": ["The remaining notes are on the crystal's structure and ground state.", "Its volume ends 5% smaller than in the measured structure from which it began. The calculation leaves out thermal and zero-point expansion."]}, "run_times": {"this_property": ["r²SCAN+rVV10 single point with band energies, 5 runs (52 atoms, 24 k-points): from 12 s (bands at 35 k-points) to 59 s (bands at 320 k-points) on 16 vCPUs (Intel Xeon), summing to 2.6 min.", "BoltzTraP2, band interpolation and Boltzmann transport (52 atoms, 10 bands, 399 irreducible k-points): 7 s on 4 vCPUs (Intel Xeon).", "Together these used 42 vCPU-minutes."]}}